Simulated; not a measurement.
{"formula": "Cs2NaAu3(CN)6", "space_group": "P6_3/mmc", "property": "electric field gradients and quadrupole couplings", "method": {"name": "r²SCAN", "program": "dft", "known_error": "These runs use's own PAW data, which differ from the ground state's."}, "notes": ["The gradients are for atoms at rest. Vzz is the tensor's principal value of largest size. A coupling is the size of eQVzz/h, for the isotope's tabulated quadrupole moment Q (Stone, IAEA, INDC(NDS)-0833, 2021).", "Spin–orbit coupling is left out, which can move the gradients at and beside Au. In our tests it moved some heavy elements' by next to nothing, and Bi's in Bi₂Se₃ by over half.", "The remaining notes are on the crystal's structure and ground state.", "The gap in r²SCAN is typically 20 to 30% too narrow, by our tests.", "With spin–orbit coupling a gap in r²SCAN is usually too narrow, so it needn't be nearer the real one than the gap without."], "caution": "The crystal's structure or ground state is in some doubt; see the notes after the results.", "values": {"sites": {"Cs": {"Vzz_1e21_V_per_m2": 2.48, "asymmetry": 0.0, "isotope": "133Cs", "quadrupole_coupling_size_MHz": 0.206, "highest_NQR_line_MHz": 0.044}, "Na": {"Vzz_1e21_V_per_m2": 0.122, "asymmetry": 0.0, "isotope": "23Na", "quadrupole_coupling_size_MHz": 0.307, "highest_NQR_line_MHz": 0.153}, "Au": {"Vzz_1e21_V_per_m2": -90.5, "asymmetry": 0.09, "Vzz_axis": "along c (towards a neighbouring C)", "isotope": "197Au", "quadrupole_coupling_size_MHz": 1198, "highest_NQR_line_MHz": 600}, "C": {"Vzz_1e21_V_per_m2": -6.01, "asymmetry": 0.0}, "N": {"Vzz_1e21_V_per_m2": -7.99, "asymmetry": 0.13, "isotope": "14N", "quadrupole_coupling_size_MHz": 3.95, "highest_NQR_line_MHz": 3.09}}}, "structure": {"cell": {"a": 6.981, "c": 18.354}, "sites": [["Cs", "4f", "1/3", "2/3", 0.0594], ["Na", "2a", 0, 0, 0], ["Au", "6h", 0.8288, 0.6576, 0.25], ["C", "12k", 0.1685, 0.337, 0.6424], ["N", "12k", 0.1644, 0.3288, 0.5792]], "relaxed_in": "r²SCAN", "starting_structure": "a calculated one from the Materials Project"}, "ground_state": {"method": "r²SCAN", "program": "dft", "energy_above_hull_meV_per_atom": 104, "magnetic_order": "none"}, "notes_on_the_results": {"notes": ["By Löwdin's projections in the DFT code, Au's d orbitals hold 9.50 electrons, and dxy + dx²−y² − (dxz + dyz)/2 − dz² is +0.38, with z along the axis of Vzz. These counts move charge from anions to cations, so they compare only between sites with like neighbours, and to about 0.03 electron. A positive imbalance makes Vzz more positive, but uneven p orbitals, which aren't counted, often outweigh it.", "The gradient at Au is less sure than the known error says. Those of linear gold(I) were 11 to 38% too small, and those of square-planar gold(III) up to 1.9 mm/s off, most of all where the measured one is near zero.", "The remaining notes are on the crystal's structure and ground state.", "The ground state's band edges weren't searched for again with spin–orbit coupling, so its gap with that may be too wide."]}, "run_times": {"this_property": ["r²SCAN single point with electric field gradients (36 atoms, 54 k-points): 57 s on 4 vCPUs (Intel Xeon).", "r²SCAN single point (36 atoms, 54 k-points): 19 s on 16 vCPUs (AMD EPYC).", "Together these used 8.9 vCPU-minutes."]}}